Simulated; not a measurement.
{"formula": "Mg6AgGa2", "space_group": "C2/m", "property": "plasma frequency and Fermi velocity", "method": {"name": "r²SCAN", "program": "The DFT code and BoltzTraP2 26.3.1", "known_error": "In our tests on 28 metals, its plasma frequencies missed the measured ones by 13% in the median and were mostly too high, most of all in the magnets Fe and FeSn, at 1.7 and 2.6 times the measured."}, "notes": ["BoltzTraP2 interpolated the bands from 2393 irreducible k-points. The sums over the Fermi surface are at 300 K, without spin–orbit coupling. The plasma frequency is Drude's, unscreened. All electrons are taken to have one mean free path λ, which isn't calculated. Correlations that make electrons heavier are left out."], "values": {"plasma_frequency_eV": 6.37, "rms_fermi_velocity_1e5_m_per_s": 10.1, "resistivity_times_mean_free_path_1e-16_ohm_m2": 13.0, "lowest_plasma_frequency_eV": 6.33, "highest_plasma_frequency_eV": 6.45, "resistivity_times_mean_free_path_along_best_axis_1e-16_ohm_m2": 12.9, "resistivity_times_mean_free_path_along_worst_axis_1e-16_ohm_m2": 13.1}, "structure": {"cell": {"a": 8.265, "b": 4.811, "c": 8.859, "beta": 89.82}, "sites": [["Mg", "4i", 0.0008, 0, 0.6845], ["Mg", "4i", 0.3332, 0, 0.4474], ["Mg", "4i", 0.3329, 0, 0.0988], ["Ag", "2a", 0, 0, 0], ["Ga", "4i", 0.335, 0, 0.7679]], "relaxed_in": "r²SCAN", "starting_structure": "a calculated one from the Alexandria database"}, "ground_state": {"method": "r²SCAN", "program": "dft", "energy_above_hull_meV_per_atom": 79, "magnetic_order": "none"}, "notes_on_the_results": {"notes": ["The plasma frequency is 6.45 eV at 4° from the normal to the ab plane, 6.34 at 4° from a and 6.33 along b, with a root mean square of 6.37. On their own k-mesh, these sums have 0.30 states per eV and atom at the Fermi level.", "The resistivity times λ is 12.9 × 10⁻¹⁶ Ω m² at 17° from the normal to the bc plane, 13.0 at 17° from c and 13.1 along b, with a harmonic mean of 13.0.", "The remaining notes are on the crystal's structure and ground state.", "The crystal's structure is within 0.1 Å of space group P-3m1."]}, "run_times": {"this_property": ["r²SCAN single point with band energies, 8 runs (9 atoms, 256 k-points): from 6 s (bands at 124 k-points) to 23 s (bands at 860 k-points) on 16 vCPUs, summing to 1.9 min.", "BoltzTraP2, band interpolation and Boltzmann transport, 4 runs (9 atoms, 8 bands): from 14 s (124 irreducible k-points) to 36 s (2,393 irreducible k-points) on 4 vCPUs (AMD EPYC), summing to 85 s.", "Together these used 37 vCPU-minutes."]}}